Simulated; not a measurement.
{"formula": "Rb2NaLaBr6", "space_group": "P2_1/c", "property": "spin–orbit splittings at the band edges", "method": {"name": "r²SCAN with spin–orbit coupling", "program": "dft", "known_error": "In our tests on 11 semiconductors with no atom heavier than tellurium, r²SCAN's split-off energies were typically 5% under the measured ones (in Carrier and Wei, arXiv:cond-mat/0403409), while its gaps are usually too narrow, and its spin splittings have had only one test against measurement (Sakano et al., arXiv:1205.3005)."}, "notes": ["The bands, and so the gap, were made self-consistent with spin–orbit coupling, with no atom moved.", "The crystal has an inversion, which with time reversal keeps every level twofold, so no band's spins are split.", "Coordinates of k are in the reciprocal axes of the conventional cell.", "The remaining notes are on the crystal's structure and ground state.", "The gap of a halide in r²SCAN+rVV10 is typically 25 to 35% too narrow, by our tests."], "structure": {"cell": {"a": 7.684, "b": 8.223, "c": 13.498, "beta": 123.81}, "sites": [["Rb", "4e", 0.2207, 0.0789, 0.749], ["Na", "2a", 0, 0, 0], ["La", "2d", 0.5, 0, 0.5], ["Br", "4e", 0.1402, 0.1938, 0.4521], ["Br", "4e", 0.2645, 0.697, 0.4532], ["Br", "4e", 0.3435, 0.0202, 0.2475]], "relaxed_in": "r²SCAN+rVV10", "starting_structure": "a calculated one from the Alexandria database"}, "values": {"r²SCAN_gap_without_the_coupling_eV": 4.65, "r²SCAN_gap_with_the_coupling_eV": 4.45, "valence_top_at": "Γ", "conduction_bottom_at": "zone-boundary point k = (0.5, 0, 0)", "valence_spin_splitting_meV": 0, "valence_spin_splitting_coefficient_α_eV_Å": 0, "conduction_spin_splitting_meV": 0, "conduction_spin_splitting_coefficient_α_eV_Å": 0}, "ground_state": {"method": "r²SCAN+rVV10", "program": "dft", "energy_above_hull_meV_per_atom": 39, "magnetic_order": "none"}, "notes_on_the_results": {"notes": ["Without the coupling, neither edge is a threefold level that lies clear of the other bands, so no split-off energy is given."]}, "run_times": {"this_property": ["r²SCAN single point (20 atoms, 18 k-points): 26 s on 4 vCPUs (Intel Xeon).", "r²SCAN single point (20 atoms, 60 k-points): 13 s on 16 vCPUs (Intel Xeon).", "r²SCAN single point with band energies, 3 runs (20 atoms, 18 k-points): from 14 s (bands at 34 k-points) to 27 s (bands at 44 k-points) on 16 vCPUs (Intel Xeon), summing to 59 s.", "r²SCAN+SOC single point with band energies (20 atoms, 18 k-points, with a search for the band edges over many further k-points): 56 s on 16 vCPUs (Intel Xeon).", "Together these used 36 vCPU-minutes."]}}